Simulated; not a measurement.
{"material": "amorphous SiO₂/largely crystalline HfO₂ with an oxide layer of Pm", "family": "dipole layers between amorphous silica and largely crystalline hafnia", "design": {"dopant": "Pm", "codopant": null, "share": 50}, "added_cations_1e14_per_cm2": {"Pm": 7.26}, "method": "Learned potentials made this structure. NEP89 quenched the two films, and PET-MAD relaxed them, and then, with every mass set to 25 u, melted the middle of the stack at 5000 K, held it at 3200 K for 4.5 ps, cooled it to 1400 K in 9 ps and then to 100 K, and relaxed it. r²SCAN in our DFT code at 500 eV (PAW, Γ point, dipole correction) then relaxed it for up to 12 steps, towards 0.12 eV/Å. Atoms tagged 0 stayed where the potentials put them, and those tagged 2 moved as one body. The undoped stacks' and crystalline oxides' values were calculated beforehand in our DFT code, with the same PAW files. A threshold shift is the vacuum step of a blank, which is the same stack with a layer of HfO₂, less this stack's. The learned potential is poor for open 4f shells, so it melted La in place of Pm, and only the DFT relaxation tells the two apart. There Pm is trivalent, with its 4f electrons held in the core, so their levels are left out of the gap.", "check_against_measurements": "This method missed its check: for six elements, differences between mean shifts were 0.32 V off, where 0.25 was allowed and predicting no change gives 0.44. That supports a large change's direction, and not its size. The other quantities are unchecked. No measured shift was compared for Pm.", "limits": "There is no silicon channel, gate metal or fixed charge, and the layer was put at the interface by hand. The potentials have no explicit long-range electrostatics. PET-MAD's energies favour large dipoles more than r²SCAN's do, so it probably exaggerates differences between layers. The slab's free faces can set its gap. The melt's height is fixed by an assumed volume for each oxide, which the added thickness mostly repeats.", "note": "This is one small glass. Its step scatters from glass to glass by 0.6 to 1.2 V, depending on the layer, so only the mean of many is a prediction. A state's shares are as our DFT code divides it among the atoms, and another division would give other shares.", "caution": "Some of these results are doubtful; see the notes after them.", "zero_of_the_shifts": "The blank only adds HfO₂ to HfO₂, which should shift nothing, yet its vacuum step lies 0.26 ± 0.05 V from that of the stack with no layer, for an unknown cause. So the zero of these shifts is unsure by about that much, and those from the blank were mostly more negative than the measured ones.", "threshold_shift_of_all_cells_V": {"mean": -0.532, "standard_error": 0.08, "cells": 127, "mean_from_the_stack_with_no_layer": -0.267}, "r2SCAN": {"vacuum_step_hafnia_less_silica_eV": -0.68, "slab_gap_eV": 4.464, "highest_filled_state_shares": {"Si": 0.0, "O": 0.95, "Hf": 0.03, "Pm": 0.02}, "lowest_empty_state_shares": {"Si": 0.0, "O": 0.4, "Hf": 0.6, "Pm": 0.0}, "threshold_shift_V": -1.412, "largest_force_left_eV_per_angstrom": 0.074, "dopants": {"Pm": {"effective_coordination_number": 5.56, "oxygen_bond_angstrom": 2.374, "share_of_its_oxygens_on_Si": 0.45, "share_of_its_oxygens_on_Hf": 0.59}}, "Si_O_Si_bridges": 42, "oxygens_on_one_Si": 12, "O_O_bonds": 0}, "structure_from_the_learned_potentials": {"cell_angstrom": [10.5, 10.5, 30.0], "elements": "Si O Si Si Si O O O O Si O O Si O O O O O Si O O Si O O Si Si O Si O Si O O O O Si O O Si O Si O O O Si Si O Si Si Si O Si O O O Si O O O O O O O O Si O O O O O Si O O O Hf Hf Hf Hf Hf Hf O Hf O Hf O O O O O Hf Hf O O O O Hf O O O Hf O O O O O Hf O O O O Hf Hf Hf Hf O O O O O O O O Hf O Hf O O O Hf O O O O Hf O O O O Hf O Hf O O Hf O O Pm O O Pm O O O Pm Pm Pm O Pm Pm O O Pm O O O", "tags": "11110110001110111110001100100110001001000111100100111100011001000011011112122121111121212221122221111212121121221211221111211221112211222222122211111111111111111111", "positions_angstrom": [[9.816, 6.11, 15.396], [6.816, 9.753, 12.839], [5.86, 9.141, 11.639], [2.184, 7.073, 9.757], [8.864, 7.868, 6.653], [1.299, 1.235, 12.163], [1.204, 6.002, 10.389], [5.533, 2.681, 6.99], [7.373, 4.471, 6.35], [2.384, 2.802, 9.206], [2.429, 7.485, 13.611], [8.699, 3.679, 10.647], [6.636, 2.755, 13.536], [10.433, 10.126, 8.881], [4.968, 10.292, 10.914], [8.655, 1.18, 10.107], [9.177, 8.324, 10.683], [3.433, 1.74, 9.915], [8.02, 7.689, 9.784], [9.747, 3.645, 5.701], [7.304, 3.575, 8.794], [9.928, 2.061, 6.081], [9.303, 6.337, 13.9], [0.718, 7.018, 15.558], [4.35, 5.27, 9.11], [6.373, 3.944, 7.501], [2.595, 7.977, 11.122], [0.784, 9.171, 7.869], [3.167, 4.187, 8.991], [4.394, 4.357, 11.909], [0.809, 3.676, 12.989], [6.188, 0.344, 5.971], [8.029, 0.079, 7.817], [1.421, 7.861, 8.554], [1.589, 2.815, 11.869], [2.064, 2.247, 7.742], [4.922, 0.519, 8.324], [7.644, 2.39, 10.67], [10.311, 8.581, 6.732], [8.949, 4.845, 6.483], [3.718, 6.763, 9.19], [5.98, 1.382, 14.158], [7.162, 6.373, 18.657], [8.486, 4.635, 9.352], [4.865, 1.02, 9.86], [1.906, 10.106, 7.186], [2.13, 1.106, 6.609], [6.623, 10.378, 14.447], [5.07, 1.144, 6.824], [5.334, 5.141, 7.841], [2.228, 6.647, 15.039], [4.797, 8.245, 12.49], [6.113, 1.996, 10.259], [8.021, 6.046, 9.974], [7.746, 10.481, 6.211], [3.649, 1.097, 6.026], [9.071, 6.394, 5.978], [5.09, 4.778, 10.481], [7.62, 2.16, 12.303], [9.815, 1.931, 7.71], [0.899, 1.515, 5.61], [3.191, 7.324, 16.113], [9.45, 4.824, 8.04], [9.256, 0.728, 8.649], [8.181, 7.773, 8.138], [7.981, 8.925, 5.771], [3.149, 3.35, 11.907], [8.211, 10.438, 14.885], [8.751, 1.072, 5.494], [3.478, 7.339, 12.346], [6.628, 8.301, 10.462], [1.173, 2.964, 10.259], [2.738, 1.97, 14.702], [7.03, 9.193, 24.077], [5.493, 2.46, 19.256], [8.78, 6.609, 22.978], [5.278, 1.358, 22.976], [3.541, 5.704, 20.366], [5.278, 6.607, 22.979], [8.788, 6.056, 20.812], [8.799, 2.127, 19.045], [3.65, 9.71, 18.084], [8.749, 7.729, 18.376], [10.496, 1.453, 14.646], [1.777, 10.488, 24.447], [5.229, 1.208, 20.853], [0.033, 5.201, 22.499], [1.75, 6.496, 20.931], [0.029, 9.196, 24.078], [1.778, 6.608, 22.983], [0.025, 10.45, 22.494], [3.578, 6.646, 18.643], [2.175, 4.332, 19.588], [3.527, 10.445, 22.492], [0.029, 3.944, 24.08], [7.03, 2.471, 22.688], [1.776, 2.794, 24.503], [10.233, 3.541, 19.515], [6.892, 5.367, 20.31], [1.77, 9.268, 20.003], [7.385, 3.624, 19.257], [8.78, 8.045, 24.505], [8.746, 6.586, 16.534], [5.278, 10.486, 24.448], [7.024, 10.009, 20.213], [0.03, 7.726, 22.688], [9.78, 9.116, 17.327], [3.527, 1.653, 18.961], [8.777, 10.487, 24.452], [3.572, 10.348, 20.146], [8.78, 1.358, 22.977], [3.529, 9.194, 24.076], [0.076, 10.236, 20.442], [1.778, 8.048, 24.506], [1.713, 1.255, 20.823], [0.022, 6.713, 18.779], [7.031, 10.444, 22.492], [3.528, 7.72, 22.69], [5.344, 6.531, 20.916], [5.212, 2.878, 17.28], [8.985, 8.986, 20.166], [1.57, 2.484, 19.067], [0.028, 2.478, 22.685], [9.796, 0.358, 16.254], [5.56, 9.73, 15.463], [7.03, 7.72, 22.689], [8.776, 5.236, 24.449], [1.087, 3.195, 14.969], [8.83, 1.069, 20.812], [7.159, 9.004, 18.413], [5.279, 2.794, 24.502], [3.525, 5.193, 22.496], [0.172, 5.419, 20.259], [1.838, 2.835, 17.082], [7.026, 5.194, 22.494], [3.528, 2.471, 22.688], [5.277, 5.235, 24.452], [3.527, 3.942, 24.079], [8.78, 2.795, 24.505], [1.776, 1.36, 22.974], [0.097, 0.944, 18.765], [5.279, 8.045, 24.503], [7.029, 3.942, 24.077], [1.778, 5.237, 24.459], [5.206, 9.208, 20.233], [3.836, 1.061, 16.529], [8.891, 1.941, 17.07], [4.993, 4.27, 19.903], [10.466, 7.054, 12.148], [6.981, 1.071, 18.931], [0.224, 9.233, 13.135], [10.168, 4.541, 15.694], [9.461, 0.364, 12.582], [5.319, 7.966, 17.505], [7.4, 4.474, 16.657], [5.544, 5.732, 16.511], [1.64, 8.405, 17.713], [2.074, 10.365, 13.882], [7.428, 3.541, 14.631], [3.868, 5.798, 12.43], [3.648, 4.794, 17.098], [5.537, 3.702, 12.817], [2.378, 5.04, 15.026], [1.389, 10.261, 16.14]]}, "structure_after_r2SCAN": {"cell_angstrom": [10.5, 10.5, 30.0], "elements": "Si O Si Si Si O O O O Si O O Si O O O O O Si O O Si O O Si Si O Si O Si O O O O Si O O Si O Si O O O Si Si O Si Si Si O Si O O O Si O O O O O O O O Si O O O O O Si O O O Hf Hf Hf Hf Hf Hf O Hf O Hf O O O O O Hf Hf O O O O Hf O O O Hf O O O O O Hf O O O O Hf Hf Hf Hf O O O O O O O O Hf O Hf O O O Hf O O O O Hf O O O O Hf O Hf O O Hf O O Pm O O Pm O O O Pm Pm Pm O Pm Pm O O Pm O O O", "tags": "11110110001110111110001100100110001001000111100100111100011001000011011112122121111121212221122221111212121121221211221111211221112211222222122211111111111111111111", "positions_angstrom": [[10.057, 6.064, 15.284], [6.918, 9.801, 12.8], [5.93, 9.186, 11.637], [2.215, 7.126, 9.763], [8.864, 7.868, 6.653], [1.333, 1.28, 12.063], [1.274, 6.094, 10.499], [5.533, 2.681, 6.99], [7.373, 4.471, 6.35], [2.384, 2.802, 9.206], [2.436, 7.506, 13.471], [8.716, 3.666, 10.628], [6.686, 2.78, 13.508], [10.433, 10.126, 8.881], [5.013, 10.32, 10.915], [8.68, 1.17, 10.115], [9.225, 8.237, 10.613], [3.432, 1.74, 9.922], [8.019, 7.655, 9.775], [9.747, 3.645, 5.701], [7.304, 3.575, 8.794], [9.928, 2.061, 6.081], [9.612, 6.296, 13.777], [0.943, 6.978, 15.536], [4.35, 5.27, 9.11], [6.373, 3.944, 7.501], [2.7, 8.098, 11.05], [0.784, 9.171, 7.869], [3.167, 4.187, 8.991], [4.441, 4.392, 11.882], [0.844, 3.677, 12.946], [6.188, 0.344, 5.971], [8.029, 0.079, 7.817], [1.421, 7.861, 8.554], [1.618, 2.865, 11.805], [2.064, 2.247, 7.742], [4.922, 0.519, 8.324], [7.659, 2.379, 10.644], [10.311, 8.581, 6.732], [8.949, 4.845, 6.483], [3.718, 6.763, 9.19], [6.092, 1.405, 14.195], [7.326, 6.424, 18.373], [8.479, 4.633, 9.351], [4.876, 1.035, 9.856], [1.906, 10.106, 7.186], [2.13, 1.106, 6.609], [6.805, 10.408, 14.4], [5.07, 1.144, 6.824], [5.334, 5.141, 7.841], [2.413, 6.654, 14.901], [4.838, 8.342, 12.516], [6.125, 2.011, 10.226], [7.925, 6.018, 9.932], [7.746, 10.481, 6.211], [3.649, 1.097, 6.026], [9.071, 6.394, 5.978], [5.134, 4.764, 10.446], [7.627, 2.141, 12.272], [9.815, 1.931, 7.71], [0.899, 1.515, 5.61], [3.434, 7.375, 15.88], [9.45, 4.824, 8.04], [9.256, 0.728, 8.649], [8.181, 7.773, 8.138], [7.981, 8.925, 5.771], [3.156, 3.445, 11.838], [8.397, 10.524, 14.782], [8.751, 1.072, 5.494], [3.557, 7.405, 12.264], [6.656, 8.317, 10.463], [1.157, 3.014, 10.218], [2.934, 1.916, 14.467], [7.301, 9.224, 23.746], [5.727, 2.476, 18.921], [9.051, 6.64, 22.647], [5.549, 1.388, 22.644], [3.811, 5.722, 20.05], [5.549, 6.638, 22.648], [9.052, 6.115, 20.438], [9.038, 2.204, 18.748], [3.92, 9.682, 17.804], [8.983, 7.715, 18.188], [10.739, 1.426, 14.557], [2.048, 10.519, 24.115], [5.498, 1.223, 20.525], [0.304, 5.231, 22.167], [2.028, 6.511, 20.611], [0.3, 9.227, 23.746], [2.049, 6.638, 22.651], [0.296, 10.481, 22.162], [3.831, 6.664, 18.327], [2.472, 4.346, 19.245], [3.798, 10.476, 22.16], [0.3, 3.974, 23.748], [7.301, 2.501, 22.356], [2.047, 2.825, 24.172], [10.516, 3.559, 19.242], [7.132, 5.388, 19.998], [1.999, 9.288, 19.672], [7.626, 3.69, 18.871], [9.051, 8.076, 24.174], [8.937, 6.546, 16.365], [5.549, 10.517, 24.117], [7.259, 10.049, 19.902], [0.301, 7.757, 22.356], [10.067, 9.084, 17.161], [3.782, 1.629, 18.654], [9.048, 10.517, 24.121], [3.829, 10.333, 19.817], [9.051, 1.389, 22.646], [3.8, 9.224, 23.745], [0.31, 10.256, 20.113], [2.05, 8.078, 24.175], [1.943, 1.275, 20.49], [0.333, 6.751, 18.484], [7.302, 10.474, 22.161], [3.799, 7.75, 22.359], [5.602, 6.556, 20.594], [5.364, 2.937, 16.978], [9.216, 9.016, 19.925], [1.834, 2.509, 18.791], [0.299, 2.509, 22.353], [10.1, 0.365, 16.208], [5.766, 9.714, 15.412], [7.301, 7.751, 22.357], [9.047, 5.267, 24.118], [1.328, 3.197, 14.867], [9.116, 1.115, 20.49], [7.409, 9.018, 18.132], [5.55, 2.825, 24.17], [3.796, 5.224, 22.165], [0.452, 5.449, 19.936], [2.163, 2.838, 16.827], [7.297, 5.225, 22.162], [3.799, 2.502, 22.357], [5.548, 5.266, 24.12], [3.798, 3.973, 23.748], [9.051, 2.825, 24.174], [2.047, 1.39, 22.643], [0.326, 0.96, 18.385], [5.55, 8.076, 24.171], [7.3, 3.973, 23.746], [2.05, 5.268, 24.127], [5.462, 9.22, 19.96], [4.034, 1.067, 16.298], [9.122, 2.009, 16.808], [5.259, 4.278, 19.608], [10.581, 7.302, 12.111], [7.238, 1.12, 18.624], [0.26, 9.368, 13.042], [10.406, 4.51, 15.63], [9.59, 0.641, 12.684], [5.544, 7.972, 17.233], [7.568, 4.569, 16.466], [5.765, 5.805, 16.253], [1.922, 8.386, 17.469], [2.131, 10.397, 13.721], [7.558, 3.615, 14.495], [4.002, 5.881, 12.361], [3.926, 4.835, 16.841], [5.53, 3.679, 12.813], [2.615, 5.046, 14.876], [1.693, 10.243, 15.981]]}, "notes_on_the_results": {"known_limit": "Where our DFT code holds a lanthanide's 4f shell in the core, it uses pslibrary's PAW files with an added f projector. That projector was set by agreement with VASP, so a repeat in VASP isn't wholly independent. "}, "run_times": ["melt and quench of 2 cells with the learned potential PET-MAD, 64 runs (164 atoms): 2,072 to 5,028 s each on 4 vCPUs (AMD EPYC, Intel Xeon).", "r²SCAN relaxation in our DFT code, 128 runs (164 atoms): 156 to 1,005 s each on 16 vCPUs (AMD EPYC, Intel Xeon).", "HSE06 single point in our DFT code, 4 runs (164 atoms): 430 to 716 s each on 16 vCPUs (AMD EPYC, Intel Xeon)."]}